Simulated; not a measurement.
{"formula": "BaRuO3", "space_group": "R-3m", "property": "magnetocrystalline anisotropy and orbital moments", "method": {"name": "r²SCAN with spin–orbit coupling, by second variation with a local stand-in for r²SCAN's exchange–correlation kernel in the spins' response", "program": "dft", "known_error": "On insulators with first-row d³ or high-spin d⁵ ions in our tests, it missed the measured anisotropy by up to 0.35 meV per magnetic atom."}, "notes": ["Orbital moments are means over a site's atoms, within atomic spheres, in second variation, and positive where parallel to the atom's spin.", "With 4d and 5d ions we have set three insulators against measurements, whose sizes are uncertain by a factor of two or three. For SrRu₂O₆ and NaOsO₃ r²SCAN gave the measured easy axis, but a smaller size, by up to about five times, or fifteen with canting left out. For (NH₄)₂ReF₆, with rubidium standing in for its ammonium, it gave about twice the size that a powder's susceptibility suggests, and the other sign.", "The finest k-mesh has 864 points, with 120 empty bands and a smearing of 0.05 eV.", "The anisotropy is for 0 K, and includes the dipolar energy. We haven't tested the orbital moments against measurements.", "The remaining notes are on the crystal's structure and ground state.", "A real form can lie above another if it is made at high pressure or temperature. DFT can also misrank two forms, as r²SCAN puts rutile above anatase, and hcp Co above bcc.", "r²SCAN can choose the wrong magnetic order, or give one to a crystal that really has none."], "caution": "The crystal's structure or ground state is in some doubt; see the notes after the results.", "structure": {"cell": {"a": 5.755, "c": 21.702}, "sites": [["Ba", "3a", 0, 0, 0], ["Ba", "6c", 0, 0, 0.2191], ["Ru", "3b", 0, 0, 0.5], ["Ru", "6c", 0, 0, 0.3837], ["O", "9e", 0.5, 0, 0], ["O", "18h", 0.1554, 0.8446, 0.5598]], "relaxed_in": "r²SCAN", "starting_structure": "a calculated one from the Materials Project"}, "values": {"anisotropy_constant_MJ_per_m3": -7.23, "anisotropy_energy_meV_per_magnetic_atom": -4.7, "easy_plane_at_right_angles_to": "c", "direction_is_clear_of_the_known_error": true, "orbital_moments_μB": {"spins along c": {"Ru2": -0.015, "O2": 0.004}, "spins along a": {"Ru2": -0.006, "O2": 0.003}}}, "ground_state": {"method": "r²SCAN", "program": "dft", "energy_above_hull_meV_per_atom": 6, "magnetic_order": "antiferromagnetic"}, "notes_on_the_results": {"notes": ["In the calculated order, spins are opposed in all of the Ru2–Ru2 pairs at 3.98 Å and in all at 5.05 Å. An element's sites are numbered as they come in the structure. The real crystal's pattern can be another.", "Spin–orbit coupling is added to the collinear state by second variation. In r²SCAN the spin moments within atomic spheres are Ru2 ±0.98, O2 ±0.09 μB. Without spin–orbit coupling, and on a rough k-mesh, the gap is about 0.4 eV.", "The spins lie in the plane at right angles to c. Along c they cost 4.68 meV per magnetic atom more, so K = −7.23 MJ/m³.", "In meV per magnetic atom, the energy along a less that along c is made of −4.68 from spin–orbit coupling in second variation and +0.00 from the dipolar fields of every atom's moment, an anion's too (without a sample's shape). Half the change in each element's spin–orbit energy is Ba +0.24, Ru −4.95, O −0.07. That splits what two elements cause together equally between them, and would add up to the first part if second order were exact.", "The remaining notes are on the crystal's structure and ground state.", "The crystal lies 6 meV per atom above another structure of this formula, one from the Materials Project in space group P6_3/mmc.", "Without a U, the gap in r²SCAN of a compound with moments on an open d shell can be several times too narrow.", "The ground state leaves out spin–orbit coupling, which is strong on Ru, and can change or remove the moments, and with them the order and any gap."]}, "run_times": {"this_property": ["r²SCAN single point with force-theorem magnetic anisotropy (15 atoms, 108 k-points, spin-polarised): 72 s on 4 vCPUs (AMD EPYC).", "r²SCAN single point with force-theorem magnetic anisotropy (15 atoms, 108 k-points, 864-point k-mesh for the non-self-consistent bands, spin-polarised): 68 s on 16 vCPUs (AMD EPYC).", "pymatgen, Ewald sums of magnetic dipoles: 1 s on 4 vCPUs (AMD EPYC).", "Together these used 23 vCPU-minutes."]}}